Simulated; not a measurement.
{"formula": "Cs", "space_group": "Im-3m", "property": "the elastic constants, and the bulk, shear and Young's moduli", "method": {"name": "small strains, starting from the crystal as relaxed in AM05", "program": "VASP 6.6.1", "run_in": "AM05", "as_run": ["VASP strained the relaxed crystal, in AM05."], "by_quantity": ["elastic constant C₁₁, elastic constant C₁₂, elastic constant C₁₃, elastic constant C₃₃, elastic constant C₄₄, elastic constant C₆₆: AM05; from a calculation that gave no moduli"], "in_general": "The cell is strained slightly along each independent direction, its atoms are relaxed, and the elastic constants are read from the stresses, in the ground state's own method and magnetic order. The moduli are Hill's means for a dense polycrystal at 0 K. They say how a perfect crystal gives at first, and nothing of when it yields or breaks. Our DFT code, VASP or ABINIT gives the forces and stresses, and our own scripts fit the constants to them. Outside our DFT code they also relax the atoms, and they correct VASP's stress for its cutoff."}, "notes": ["VASP strained the relaxed crystal, in AM05."], "caution": "Some of these results are doubtful; see the notes after them.", "structure": {"cell": {"a": 6.177}, "sites": [["Cs", "2a", 0, 0, 0]], "relaxed_in": "AM05", "starting_structure": "a measured one from the Crystallography Open Database"}, "values": {"bulk_modulus_in_GPa": null, "shear_modulus_in_GPa": null, "Young's_modulus_in_GPa": null}, "notes_on_the_results": {"notes": ["Elastic constants in GPa (atoms relaxed under strains of about 2%): C₁₁ = 2.1, C₁₂ = 1.7, C₄₄ = 1.4.", "Hill's mean would give a bulk modulus of 1.8 GPa and a shear modulus of 0.6 GPa. Those may be far off, and don't count as results, since a strain in the proportions ε₁ = ε₂ = −0.5, ε₃ = 1 costs too little to tell whether the crystal is mechanically stable."]}, "run_times": {"this_calculation": ["The learned potential PET-OMat, finite-difference Hessian to precondition DFT's relaxation, 2 runs (1 atom): 1 s each on 4 vCPUs (AMD EPYC).", "VASP, AM05 relaxation in a fixed cell for the elastic constants, 2 runs (1 atom, 15×15×15 k-mesh, 1 step): 40 to 49 s each on 16 vCPUs.", "Together these used 24 vCPU-minutes."]}}